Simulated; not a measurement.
{"formula": "Ga2SiTe", "space_group": "I-42d", "property": "surface energy and band edges", "of": {"face": "(0 0 1)", "terminations": ["SiTe, with 2 Ga at 1.47 Å beneath it as cut", "2 Ga, with SiTe at 1.47 Å beneath it as cut"]}, "method": {"name": "r²SCAN+rVV10 on a slab", "program": "dft"}, "notes": ["The cut breaks 5.8 Ga–Si (2.39 Å) and 5.8 Ga–Te (2.73 Å) bonds per nm², for the two new faces together.", "The slab's two sides differ, so its energy and stress are their means, and any pair of numbers is in the order of the terminations.", "The slab is bare and stoichiometric. A learned potential (PET-OMat) chose its cut.", "The values leave out spin–orbit coupling.", "The remaining notes are on the crystal's structure and ground state.", "Without spin–orbit coupling, a narrow gap in r²SCAN+rVV10 of a compound of Sb, Te, Hg or Tl can be too wide as well as too narrow.", "With spin–orbit coupling a gap in r²SCAN+rVV10 is usually too narrow, so it needn't be nearer the real one than the gap without."], "caution": "Some of these results are doubtful; see the notes after them.", "structure": {"cell": {"a": 5.882, "c": 11.786}, "sites": [["Ga", "8d", 0.2003, 0.25, 0.125], ["Si", "4a", 0, 0, 0], ["Te", "4b", 0, 0, 0.5]], "relaxed_in": "r²SCAN+rVV10", "starting_structure": "a calculated one from the Alexandria database", "slab": {"atoms": 64, "thickness_A": 23.6, "surface_cell": {"a": 8.32, "b": 8.32, "gamma": 90.0}}}, "values": {"mean_surface_energy_J_per_m2": null, "ionisation_energy_eV": null, "electron_affinity_eV": null}, "ground_state": {"method": "r²SCAN+rVV10", "program": "dft", "energy_above_hull_meV_per_atom": 28, "magnetic_order": "none"}, "notes_on_the_results": {"notes": ["As cut, the slab has an electric field inside, from a polar cut or from charge that passes between its sides, and it wasn't relaxed. Another termination of this face needn't have one. Such a field tilts a slab's levels, and makes its energy depend on its thickness. So its figures are unreliable, and none is given as a value."], "on_the_method": {"known_error": "None applies, since it gives no value."}}, "run_times": {"this_property": ["The learned potential PET-OMat, first guess at the structure, which DFT may not use (8 atoms): 8 s on 4 vCPUs (AMD EPYC).", "The learned potential PET-OMat, screening and relaxations of candidate slabs, 3 runs (at most 128 atoms): from 69 s (1 face) to 6.9 min (13 faces) on 16 vCPUs, summing to 9.5 min.", "r²SCAN+rVV10 relaxation in a fixed cell (24 atoms, 9 k-points, cell with vacuum, 5 steps): 4 s on one H100 GPU.", "r²SCAN+rVV10 relaxation in a fixed cell (40 atoms, 16 k-points, cell with vacuum, 6 steps): 2.8 min on 16 vCPUs (Intel Xeon).", "r²SCAN+rVV10 single point, 4 runs: from 10 s (8 atoms, 150 k-points) to 1.7 min (40 atoms, 16 k-points, cell with vacuum) on 4 vCPUs, summing to 2.9 min.", "r²SCAN+rVV10 single point (16 atoms, 105 k-points): 3 s on one H100 GPU.", "r²SCAN+rVV10 single point with band energies, 3 runs (cell with vacuum): from 48 s (32 atoms, 25 k-points, bands at 28 k-points) to 2.3 min (64 atoms, 15 k-points, bands at 18 k-points) on 16 vCPUs (AMD EPYC), summing to 4.1 min.", "r²SCAN+rVV10 single point with band energies (8 atoms, 75 k-points, bands at 1 k-point): 8 s on 4 vCPUs (Intel Xeon Platinum 8488C).", "HSE06 single point with band energies (8 atoms, 75 k-points, bands at 4 k-points): 20 s on 16 vCPUs (AMD EPYC).", "r²SCAN+rVV10 single point, 5 runs: from 12 s (8 atoms, 60 k-points) to 31 s (24 atoms, 9 k-points, cell with vacuum) on 4 vCPUs, summing to 1.8 min.", "r²SCAN+rVV10 single point, 11 runs: from 16 s (24 atoms, 25 k-points, cell with vacuum) to 2.7 min (64 atoms, 49 k-points, cell with vacuum) on 16 vCPUs (AMD EPYC), summing to 9.2 min.", "HSE06 single point, 3 runs (cell with vacuum): from 40 s (24 atoms, 9 k-points) to 3.0 min (48 atoms, 6 k-points) on 16 vCPUs (AMD EPYC), summing to 4.8 min.", "r²SCAN+rVV10 relaxation in a fixed cell, 4 runs (cell with vacuum): from 18 s (24 atoms, 9 k-points, 5 steps) to 68 s (48 atoms, 6 k-points, 10 steps) on 16 vCPUs (AMD EPYC), summing to 3.2 min.", "r²SCAN+rVV10 single point with band energies (8 atoms, 32 k-points, bands at 1 k-point): 4 s on 4 vCPUs (AMD EPYC 9R45).", "Together these used 9.4 vCPU-hours and 7 s of an H100.", "These runs were for 5 cuts of its faces together."]}}